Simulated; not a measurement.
{"formula": "PdPt2Cu5", "space_group": "I4/mmm", "property": "relaxed structure and formation energy", "method": {"name": "r²SCAN", "program": "dft", "known_error": "On alloys and other crystals with few anions or none in our tests, it missed measured formation enthalpies by 0.05 eV per atom and volumes by 1.5% on average. Its competing phases and elements may have used any of our builds. Put on one zero, their energies agreed within 0.13 meV per atom in nine of ten, but about one magnetic run in fifty ended in another state."}, "notes": ["A learned potential took the relaxation's first steps, and DFT finished it. No distortion of lower symmetry was looked for, except any that an order of spins or orbitals brings, so the crystal may be unstable against one.", "The values with spin–orbit coupling rest on a further run, with no atom moved. All the others leave it out.", "The hull is built from a list of measured and predicted phases of these elements, in the same method. Most of those were relaxed by a learned potential and then loosely by DFT, which in a few left the potential's cell as it was.", "In our tests the cohesive energies of 22 transition metals missed by 0.4 eV per atom on average, and a compound carries its elements' errors in proportion.", "The states at the Fermi level are averaged over about 0.1 eV.", "A label such as Cu1 counts that element's sites, in the structure's order.", "The formation energy is relative to fcc Pd (ferromagnetic in r²SCAN, unlike the real metal; the moments lower that metal by about 10 meV per Pd atom), fcc Pt and fcc Cu.", "Our list of phases has no other structure of this formula, so none was compared."], "values": {"formation_energy_eV_per_atom": -0.139, "energy_above_hull_meV_per_atom": 17, "cohesive_energy_eV_per_atom": 4.51, "band_gap_eV": 0.0, "states_at_fermi_level_per_eV_per_atom": 0.28, "unenhanced_sommerfeld_coefficient_mJ_per_K2_per_mol_of_atoms": 0.65, "density_g_per_cm3": 13.06, "volume_Å3_per_atom": 12.94, "magnetic_order": "none", "formation_energy_with_spin_orbit_eV_per_atom": -0.131, "band_gap_with_spin_orbit_eV": 0.0, "states_at_fermi_level_with_spin_orbit_per_eV_per_atom": 0.3, "dimensions_of_bonding": 3, "is_polar": false, "nearest_neighbours_Å": {"Cu–Cu": 2.56, "Pd–Cu": 2.56, "Pt–Cu": 2.56}, "neighbours": {"Pd": "10 Cu (8 at 2.56 and 2 at 2.92 Å) and 4 Pt at 2.98 Å", "Pt": "10 Cu (8 at 2.56 and 2 at 2.98 Å), 2 Pt at 2.92 Å and 2 Pd at 2.98 Å", "Cu1": "8 Cu at 2.56 Å, 2 Pd at 2.92 Å and 4 Pt at 2.98 Å", "Cu2": "2 Pd at 2.56 Å, 4 Pt at 2.56 Å and 8 Cu (2 at 2.56, 2 at 2.92 and 4 at 2.98 Å)"}, "lowest_mixture_of_other_formulas": [{"formula": "PtCu3", "space_group": "Pm-3m", "share_of_atoms": 0.5, "formation_energy_eV_per_atom": -0.158, "structure_is_from": "the Materials Project"}, {"formula": "PdCu", "space_group": "Pm-3m", "share_of_atoms": 0.25, "formation_energy_eV_per_atom": -0.124, "structure_is_from": "the Materials Project"}, {"formula": "PtCu", "space_group": "R-3m", "share_of_atoms": 0.25, "formation_energy_eV_per_atom": -0.184, "structure_is_from": "the Materials Project"}], "energy_above_that_mixture_meV_per_atom": 17}, "structure": {"cell": {"a": 5.956, "c": 5.837}, "sites": [["Pd", "2a", 0, 0, 0], ["Pt", "4c", 0, 0.5, 0], ["Cu", "2b", 0, 0, 0.5], ["Cu", "8f", 0.25, 0.25, 0.25]], "relaxed_in": "r²SCAN", "before_relaxation": {"source": "a calculated one from the Alexandria database", "space_group": "I4/mmm", "cell": {"a": 6.049, "c": 5.872}, "sites": [["Pd", "2a", 0, 0, 0], ["Pt", "4c", 0, 0.5, 0], ["Cu", "2b", 0, 0, 0.5], ["Cu", "8f", 0.25, 0.25, 0.25]]}}, "notes_on_the_results": {"notes": ["No lower state came from starting with parallel or opposed spins."]}, "run_times": {"relaxation_and_ground_state": ["The learned potential PET-MAD, first guess at the structure, which DFT may not use (8 atoms): 11 s on 4 vCPUs (AMD EPYC).", "r²SCAN single point, 12 runs: from 6 s (8 atoms, 288 k-points, light settings) to 31 s (16 atoms, 144 k-points, spin-polarised, light settings) on 4 vCPUs (AMD EPYC), summing to 2.8 min.", "r²SCAN single point (16 atoms, 180 k-points, spin-polarised, light settings): 32 s on 16 vCPUs (AMD EPYC).", "r²SCAN relaxation (8 atoms, 7×7×7 k-mesh, 6 steps): 17 s on 4 vCPUs (AMD EPYC).", "r²SCAN single point with band energies (8 atoms, 8×8×8 k-mesh, bands at 197 k-points): 13 s on 4 vCPUs (AMD EPYC).", "r²SCAN single point with density of states (8 atoms, 192 k-points, 1,536-point k-mesh for the density of states): 9 s on 4 vCPUs (AMD EPYC).", "r²SCAN+SOC single point with density of states (8 atoms, 192 k-points, 1,536-point k-mesh for the density of states): 15 s on 16 vCPUs (AMD EPYC).", "Together these used 27 vCPU-minutes."]}}